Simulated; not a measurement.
{"formula": "Sr2Ag2TeSF2", "space_group": "P4mm", "property": "spin–orbit splittings at the band edges", "method": {"name": "r²SCAN with spin–orbit coupling", "program": "dft", "known_error": "In our tests on 11 semiconductors with no atom heavier than tellurium, r²SCAN's split-off energies were typically 5% under the measured ones (in Carrier and Wei, arXiv:cond-mat/0403409), while its gaps are usually too narrow, and its spin splittings have had only one test against measurement (Sakano et al., arXiv:1205.3005)."}, "notes": ["The bands, and so the gap, were made self-consistent with spin–orbit coupling, with no atom moved.", "The remaining notes are on the crystal's structure and ground state.", "r²SCAN puts Cu's and Ag's filled d levels too high, so such a compound's gap is typically 0.6 to 1.1 eV too narrow, and can close.", "With spin–orbit coupling a gap in r²SCAN is usually too narrow, so it needn't be nearer the real one than the gap without."], "values": {"r²SCAN_gap_without_the_coupling_eV": 1.45, "r²SCAN_gap_with_the_coupling_eV": 1.29, "valence_top_at": "Γ", "conduction_bottom_at": "Γ", "valence_spin_splitting_meV": 0, "valence_spin_splitting_coefficient_α_eV_Å": 0.11, "conduction_spin_splitting_meV": 0, "conduction_spin_splitting_coefficient_α_eV_Å": 0.2}, "structure": {"cell": {"a": 4.198, "c": 9.432}, "sites": [["Ag", "2c", 0.5, 0, 0], ["Sr", "1a", 0, 0, 0.32], ["Sr", "1b", 0.5, 0.5, 0.6077], ["Te", "1a", 0, 0, 0.7892], ["S", "1b", 0.5, 0.5, 0.181], ["F", "2c", 0.5, 0, 0.4672]], "relaxed_in": "r²SCAN", "starting_structure": "a calculated one from the Open Quantum Materials Database"}, "ground_state": {"method": "r²SCAN", "program": "dft", "energy_above_hull_meV_per_atom": 44, "magnetic_order": "none"}, "notes_on_the_results": {"notes": ["Without the coupling, neither edge is a threefold level that lies clear of the other bands, so no split-off energy is given.", "Spins at the valence edge: the band's two branches lie within 1 meV of each other. Near Γ they part by 2αk, with a linear coefficient α of 0.11 eV Å across [0 0 1] and next to nothing along it. The two branches carry next to no spin.", "Spins at the conduction edge: the band's two branches lie within 1 meV of each other. Near Γ they part by 2αk, with a linear coefficient α of 0.20 eV Å across [0 0 1] and next to nothing along it. The spins circle round the point at right angles to k, in Rashba's pattern. Their component along any one axis makes up at most 50% of their squared length, with each direction of k weighted by its splitting squared. Rashba's pattern makes up 100% of the spins' squared length, with the same weights."]}, "run_times": {"this_property": ["r²SCAN+SOC single point with band energies (8 atoms, 64 k-points, with a search for the band edges over many further k-points): 21 s on 16 vCPUs (AMD EPYC)."]}}